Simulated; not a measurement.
{"formula": "YFe2O4", "space_group": "P-1", "property": "relaxed structure and formation energy", "method": {"name": "r²SCAN+U (U = 2.5 eV on Fe)", "program": "dft", "known_error": "On oxides and halides with a U in our tests, it missed measured formation enthalpies by 0.03 eV per atom and volumes by 1% on average. Its competing phases and elements may have used any of our builds. Put on one zero, their energies agreed within 0.13 meV per atom in nine of ten, but about one magnetic run in fifty ended in another state."}, "notes": ["A learned potential took the relaxation's first steps, and DFT finished it. No distortion of lower symmetry was looked for, except any that an order of spins or orbitals brings, so the crystal may be unstable against one.", "The hull is built from a list of measured and predicted phases of these elements, in the same method. Most of those were relaxed by a learned potential and then loosely by DFT, which in a few left the potential's cell as it was.", "The energies of the metals with a U, and of O₂, F₂ and Cl₂, each have a shift that is fitted to measured formation enthalpies.", "A label such as Y1 counts that element's sites, in the structure's order.", "The formation energy is relative to hcp Y (ferromagnetic in r²SCAN, unlike the real metal; the moments lower that metal by about 40 meV per Y atom), Fe's fitted energy and O₂'s fitted energy.", "Its gap is called direct or indirect in the zone of the magnetic cell, which is twice as large as the crystal's primitive cell and folds its bands.", "In our tests on oxides, the gap in r²SCAN with a U missed measured ones by 0.5 eV on average, and was about as often too wide as too narrow.", "r²SCAN+U can choose the wrong magnetic order, or give one to a crystal that really has none."], "caution": "Some of these results are doubtful; see the notes after them.", "values": {"formation_energy_eV_per_atom": -2.424, "energy_above_hull_meV_per_atom": 39, "band_gap_eV": 1.33, "gap_is_direct": true, "least_direct_gap_eV": 1.33, "density_g_per_cm3": 4.97, "volume_Å3_per_atom": 12.64, "magnetic_order": "antiferromagnetic", "kind_of_order_is_decided_in_this_method": true, "net_moment_μB_per_formula_unit": 0.0, "dimensions_of_bonding": 3, "is_polar": false, "nearest_neighbours_Å": {"Fe–O": 1.95, "Y–O": 2.24}, "neighbours": {"Y1 and Y2": "6 O at 2.24 to 2.31 Å [YO₆ octahedron, angles 79 to 101°]", "Fe1": "5 O at 1.95 to 2.08 Å [FeO₅ trigonal bipyramid]", "Fe2": "5 O at 1.99 to 2.23 Å [FeO₅ trigonal bipyramid]", "O1 and O3": "1 Fe at 1.95 to 1.99 Å and 3 Y at 2.24 to 2.31 Å", "O2 and O4": "4 Fe at 1.96 to 2.23 Å"}, "shortest_distances_of_other_pairs_Å": {"Fe–Fe": 3.04, "Y–Y": 3.47, "Y–Fe": 3.6}, "lowest_mixture_of_other_formulas": [{"formula": "YFeO3", "space_group": "Pnma", "share_of_atoms": 0.714, "formation_energy_eV_per_atom": -2.871, "structure_is_from": "the Materials Project"}, {"formula": "Fe3O4", "space_group": "Imma", "share_of_atoms": 0.25, "formation_energy_eV_per_atom": -1.65, "structure_is_from": "the Materials Project"}, {"formula": "Fe", "share_of_atoms": 0.036}], "energy_above_that_mixture_meV_per_atom": 39}, "structure": {"cell": {"a": 3.469, "b": 6.06, "c": 8.696, "alpha": 104.58, "beta": 89.83, "gamma": 90.34}, "sites": [["Y", "1a", 0, 0, 0], ["Y", "1e", 0.5, 0.5, 0], ["Fe", "2i", 0.0061, 0.2118, 0.6383], ["Fe", "2i", 0.5011, 0.71, 0.6431], ["O", "2i", 0.0004, 0.7122, 0.1302], ["O", "2i", 0.0132, 0.881, 0.6086], ["O", "2i", 0.4997, 0.7869, 0.8797], ["O", "2i", 0.4963, 0.6407, 0.3787]], "relaxed_in": "r²SCAN+U (U = 2.5 eV on Fe)", "before_relaxation": {"source": "a calculated one from the Materials Project", "space_group": "P-1", "cell": {"a": 3.506, "b": 6.122, "c": 8.792, "alpha": 103.92, "beta": 90.62, "gamma": 90.5}, "sites": [["Y", "1a", 0, 0, 0], ["Y", "1e", 0.5, 0.5, 0], ["Fe", "2i", 0.0011, 0.2082, 0.6381], ["Fe", "2i", 0.4904, 0.7094, 0.6433], ["O", "2i", 0.0027, 0.71, 0.1316], ["O", "2i", 0.0039, 0.8827, 0.6112], ["O", "2i", 0.4919, 0.7895, 0.8813], ["O", "2i", 0.4969, 0.641, 0.3836]]}}, "notes_on_the_results": {"notes": ["The crystal's structure is within 0.1 Å of space group P2/m.", "Through its 6 O, each Y shares edges with 6 Y, and corners with 6 Fe. Through its 5 O, each Fe shares edges with 3 Fe, and corners with 3 Y and 6 Fe (Fe–O–Fe 113 to 123°).", "Another structure of this formula, one from the Materials Project in space group P2_1/m, lies 3 meV per atom below the crystal, which counts as a tie, and has nearly the same volume.", "Another structure of this formula, one from the Materials Project in space group C2/m, lies 1 meV per atom below the crystal, which counts as a tie, and has nearly the same volume.", "The lowest calculated mixture of competing phases rests on the fitted energy of Fe, with which that metal's compounds are usually off by 0.1 eV for each of its atoms, and seldom by over 0.3. Alloys and other metal-rich compounds of Fe are left out in r²SCAN+U, and one of them might lower the mixture.", "Occupations of the d shells' natural orbitals, out of 1 for each spin, with U = 2.5 eV on Fe: Fe1, majority 1.00 × 2, 0.99 × 3 and minority 0.28, 0.20, 0.18, 0.10, 0.09; Fe2, majority 1.00 × 2, 0.99 × 3 and minority 0.96, 0.13, 0.08, 0.06, 0.04.", "The electrons with a U may settle in several states, and this is the lowest that a search found in this cell."]}, "run_times": {"relaxation_and_ground_state": ["The learned potential PET-OMat, first guess at the structure, which DFT may not use (14 atoms): 17 s on 4 vCPUs (AMD EPYC).", "r²SCAN+U single point, 45 runs (spin-polarised): from 6 s (28 atoms, 18 k-points, light settings) to 1.8 min (28 atoms, 56 k-points, light settings) on 16 vCPUs (AMD EPYC), summing to 22 min.", "r²SCAN+U single point (14 atoms, 96 k-points, light settings): 17 s on 4 vCPUs (AMD EPYC).", "r²SCAN+U search for the lowest filling of the orbitals, 2 runs (spin-polarised, light settings): 38 s (28 atoms, 12 k-points) and 4.0 min (14 atoms, 20 k-points) on 4 vCPUs (AMD EPYC).", "r²SCAN+U relaxation, 9 runs (spin-polarised): from 39 s (14 atoms, 216 k-points, 2 steps) to 79 s (28 atoms, 32 k-points, 10 steps) on 16 vCPUs (AMD EPYC), summing to 8.6 min.", "r²SCAN+U single point with band energies, 2 runs (28 atoms, 120 k-points, spin-polarised): 60 s (bands at 45 k-points) and 79 s (bands at 139 k-points) on 16 vCPUs (AMD EPYC).", "Together these used 9.0 vCPU-hours."]}}